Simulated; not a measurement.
{"formula": "Mg2Ag8Sn", "space_group": "C2/m", "property": "optical response and colour of a metal", "method": {"name": "r²SCAN", "program": "dft", "known_error": "In our tests on 21 metals, its reflectance near 633 nm missed the measured one by 4 percentage points in the median, but by 19 to 28 in copper, TiN and AuAl₂, and in an earlier test by 38 in VN."}, "notes": ["The spectrum is that of independent particles, without local fields or spin–orbit coupling. The free electrons' damping isn't calculated, but taken as 0.1 eV. The transitions between bands are smeared by 0.1 eV, and their lifetimes, which would smooth peaks and dips, are left out.", "A reflectance is a flat surface's at normal incidence, and the colour is that of its mirror reflection in daylight. They and ε are means over polarisations. The film is free-standing and has that mean ε, and the sunlight is AM1.5G. The sphere is far smaller than the wavelength, and a value for a range is a mean over photon energy.", "r²SCAN puts the filled d bands of Ag too high, so any transitions from them begin too low, in a true metal by some tenths of an eV.", "The lowest plasmon is taken as the first energy at which ε₁ rises through zero with an ε₂ under 2, or under 5 if that zero is sharp. The strongest peak of energy loss can lie far higher. Over 8 eV ε₁ often grazes zero, so the plasmon can be many eV wide, and another zero could have counted. Its energy hasn't been tested against measurement.", "The remaining notes are on the crystal's structure and ground state.", "r²SCAN puts grey tin, the reference for Sn, about 0.1 eV per atom too far below white tin, the metal (against the real difference in Mehl et al., arXiv:2010.07168). So a metal's formation energy can be about 0.1 eV too high for each Sn atom, as our fit to measured intermetallics also finds, with a wide scatter. That changes its energy above the hull only where elemental Sn is a competing phase."], "values": {"unscreened_plasma_energy_of_free_electrons_eV": 6.49, "least_unscreened_plasma_energy_over_polarisations_eV": 6.08, "polarisation_of_plasmon_and_onset": "none, as they are those of the mean ε", "lowest_plasmon_eV": 8.03, "interband_onset_eV": null, "reflectance_percent": {"450 nm": 70, "550 nm": 71, "633 nm": 80, "650 nm": 81}, "permittivity_at_633_nm": {"ε1": -17, "ε2": 9.8}, "interband_ε2": {"0.5 eV": 134, "0.75 eV": 62, "1 eV": 31, "1.25 eV": 21, "1.5 eV": 15, "2 eV": 9.1, "3 eV": 6.0, "5 eV": 3.2}, "plasmonic_quality_−ε1/ε2_at_633_nm": 1.7, "colour_CIELAB": {"L*": 88, "a*": 3, "b*": 2, "C*": 4}, "sunlight_absorbed_by_an_opaque_piece_percent": 19, "daylight_through_a_10_nm_film_percent": 32, "width_of_hyperbolic_range_eV": 0.0, "absorption_of_a_small_sphere_in_water_um2_per_um3": {"400 to 700 nm": 18, "700 to 1350 nm": 2.1}, "mean_interband_ε2_from_800_to_2500_nm": 44}, "structure": {"cell": {"a": 14.874, "b": 4.211, "c": 6.569, "beta": 105.5}, "sites": [["Mg", "4i", 0.2776, 0, 0.3515], ["Ag", "4i", 0.0944, 0, 0.4555], ["Ag", "4i", 0.1811, 0, 0.9073], ["Ag", "4i", 0.3571, 0, 0.81], ["Ag", "4i", 0.4571, 0, 0.2792], ["Sn", "2a", 0, 0, 0]], "relaxed_in": "r²SCAN", "starting_structure": "a calculated one from the Alexandria database"}, "ground_state": {"method": "r²SCAN", "program": "dft", "energy_above_hull_meV_per_atom": 27, "magnetic_order": "none"}, "notes_on_the_results": {"notes": ["The free electrons' plasma energy is 6.49 eV (6.7 at 30° from c, 6.6 along b and 6.1 at 14° from a). With the transitions between bands, the lowest plasmon lies at 8.03 eV, where the mean ε₁ rises through zero and ε₂, with the free electrons' part, is 2.0.", "The mean ε₂ of the transitions between bands is already over 1 at 0.3 eV, the lowest energy that is looked at, so no onset is given. A clear window, in which it stays under 1 just above the plasmon, is looked for only where the plasmon lies under 5 eV.", "At 633 nm, depending on the polarisation, the reflectance runs from 79 to 81%, a contrast of 2 points.", "The absorption of a small sphere of it in water has no strong, clear peak between 0.5 and 5 eV, but rises to 127 μm² per μm³ by 5 eV. The sphere's plasmon needs ε₁ near −3.5 and a small ε₂.", "From 7.85 eV to 8 eV, the highest that is looked at, ε₁ is negative for one polarisation and positive for another. But to count as hyperbolic it has to be larger in size than ε₂ in both, and no such range is 0.05 eV wide. Within that stretch it comes nearest at 7.99 eV, where ε is −0.06 + 2.0i along c and 0.04 + 2.0i perpendicular to the bc plane."]}, "run_times": {"this_property": ["r²SCAN single point with independent-particle optics (11 atoms, 336 k-points, 154 bands, k·p interpolation between the k-points): 98 s on 16 vCPUs (Intel Xeon)."]}}